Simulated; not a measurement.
{"formula": "Sr2Ca2Bi2S", "space_group": "I4/mmm", "property": "infrared spectrum", "method": {"name": "r²SCAN+rVV10, from the harmonic vibrations at Γ and the Born charges, with the response to a field in r²SCAN", "program": "dft", "known_error": "In our tests of r²SCAN on 200 measured infrared and Raman lines of 41 crystals, half of the frequencies were within 1.6% and nine in ten within 7%, soft ones worst, but no intensity was compared with a measurement."}, "notes": ["By symmetry, the optical modes are 2A1g + 2Eg, seen in Raman spectra alone; 3A2u + 4Eu, seen in infrared spectra alone; and B2u, seen in neither.", "Only a few kinds of bond are examined in naming a mode's motion, so it may also stretch others.", "The lines are at their harmonic, transverse frequencies. Stability away from Γ wasn't calculated. Intensities are areas, averaged over directions and for a mole of the formula as it's written. A relative one has the largest as 100, and is null where symmetry forbids the line. Brackets give the direction of the field that is absorbed. Only the main shares of the kinetic energy are given.", "The values leave out spin–orbit coupling.", "The remaining notes are on the crystal's structure and ground state.", "Without spin–orbit coupling, the gap in r²SCAN+rVV10 of a compound of Pb, Bi or Po can be far wider than the real one, as it is in PbTe and Bi₂Te₃.", "With spin–orbit coupling a gap in r²SCAN+rVV10 is usually too narrow, so it needn't be nearer the real one than the gap without."], "values": {"infrared_active_lines": 7, "strongest_line_cm-1": 403, "its_intensity_km_per_mol": 792, "total_intensity_km_per_mol": 2409, "highest_polar_longitudinal_frequency_cm-1": 415, "lines": [{"frequency_cm-1": 51, "symmetry": "Eg", "relative_intensity": null, "raman_active": true, "kinetic_energy": "Bi 96%"}, {"frequency_cm-1": 53, "symmetry": "Eu (⊥ c)", "relative_intensity": 46, "raman_active": false, "kinetic_energy": "Sr 73%, Bi 25%"}, {"frequency_cm-1": 70, "symmetry": "Eg", "relative_intensity": null, "raman_active": true, "kinetic_energy": "Sr 96%"}, {"frequency_cm-1": 82, "symmetry": "A1g", "relative_intensity": null, "raman_active": true, "kinetic_energy": "Bi 98%"}, {"frequency_cm-1": 96, "symmetry": "Eu (⊥ c)", "relative_intensity": 37, "raman_active": false, "kinetic_energy": "Ca 76%"}, {"frequency_cm-1": 97, "symmetry": "B2u", "relative_intensity": null, "raman_active": false, "kinetic_energy": "Ca 100%"}, {"frequency_cm-1": 105, "symmetry": "A2u (∥ c)", "relative_intensity": 30, "raman_active": false, "kinetic_energy": "Bi 41%, Sr 38%, Ca 17%"}, {"frequency_cm-1": 130, "symmetry": "A1g", "relative_intensity": null, "raman_active": true, "kinetic_energy": "Sr 98%"}, {"frequency_cm-1": 143, "symmetry": "Eu (⊥ c)", "relative_intensity": 44, "raman_active": false, "kinetic_energy": "Ca 64%, S 34%"}, {"frequency_cm-1": 164, "symmetry": "A2u (∥ c)", "relative_intensity": 7, "raman_active": false, "kinetic_energy": "Ca 71%, Sr 28%"}, {"frequency_cm-1": 188, "symmetry": "A2u (∥ c)", "relative_intensity": 40, "raman_active": false, "kinetic_energy": "S 90%"}, {"frequency_cm-1": 403, "symmetry": "Eu (⊥ c)", "relative_intensity": 100, "raman_active": false, "kinetic_energy": "S 53%, Ca 47%", "motion": "stretches Ca–S"}]}, "structure": {"cell": {"a": 5.201, "c": 17.346}, "sites": [["Sr", "4e", 0, 0, 0.1738], ["Ca", "4c", 0, 0.5, 0], ["Bi", "4e", 0, 0, 0.3684], ["S", "2a", 0, 0, 0]], "relaxed_in": "r²SCAN+rVV10", "starting_structure": "a calculated one from the Alexandria database"}, "ground_state": {"method": "r²SCAN+rVV10", "program": "dft", "energy_above_hull_meV_per_atom": 0, "magnetic_order": "none"}, "notes_on_the_results": {"notes": ["The Born charges, as means over directions and each element's atoms, are 2.43 for Sr, 2.33 for Ca, −3.18 for Bi and −3.15 for S. A line's dipole needn't follow from the mean Born charges, since their principal values run from 1.99 to 2.88 for Ca."]}, "run_times": {"this_property": ["r²SCAN+rVV10 finite-difference Γ-point phonons with their ground state (7 atoms, 100 k-points): 35 s on 16 vCPUs (Intel Xeon).", "r²SCAN DFPT permittivity and Born charges with their ground state (7 atoms, 100 k-points, 8×8×8 k-mesh for the density and further k-points of its own for the field's response): 34 s on 16 vCPUs (AMD EPYC).", "Together these used 18 vCPU-minutes."]}}